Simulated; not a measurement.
{"film": "amorphous InGaZnO₄ of low density (5.53 g/cm³)", "defect": "one added H", "method": "Plane-wave PAW DFT in VASP 6.6.1, with the potentials In_d, Ga_d_GW, Zn, O and H, at 450 eV, in a periodic amorphous cell of about 72 metal atoms, made self-consistent at the one k-point (¼, ¼, ¼). Each run begins with a rough one in PBEsol, which in a charged cell gives a BRMIX warning, as it starts from neutral atoms. Every run is a single point at a structure that r²SCAN relaxed in our DFT code, in a cell that a learned potential had quenched. A defect's structure is a minimum from a search about one site. It needn't be the lowest there, nor its charge the stable one. The cell has one defect for about 100 O, and a uniform background cancels any charge. Its O are matched to the perfect film's by the least movement, which also names any vacant site, and a distance from the defect is from the nearest of that site and its H. r²SCAN and LAK are meta-GGAs, and HSE06 is a screened hybrid. A shift is a core electron's binding energy, as XPS sees it, less its element's mean in the perfect cell. An initial-state shift has no hole, and is that of the depth of r²SCAN's 1s level, for the metals too. A shift with the hole comes from the cost in total energy of taking an electron from one atom's O 1s, In 3d, Ga 2p or Zn 2p shell and out of the cell, while the valence electrons relax, without spin, and the atoms and the other core electrons are held. That cost less the 1s level's depth is set against its mean over eight O, or two atoms of that metal, drawn at random from the perfect cell, and the difference is added to the initial-state shift. A defect's cell is aligned with the perfect one on the levels of the half of the atoms that lie furthest from the defect. The atoms described are any hydroxyl's O, the nearest metal to any H on metal and, where electrons are trapped, the nearby metal or pair of metals whose spheres gain most s electrons in r²SCAN. Beside an H, those must also match the metals that hold the electrons in our DFT code. If that leaves no O or no metal, the most changed one is added, which is that within 4 Å whose 1s level the defect moves most, up or down. In, Ga and Zn count as bonded to O within 2.65, 2.35 and 2.5 Å, and to H within 2.45, 2.2 and 2.25, and H to O within 1.3.", "film's_making": "The film is modelled by 8 cubic, periodic and stoichiometric cells of 168 atoms, with no surface and no hydrogen of their own. A learned potential cooled each from a melt, at 10 K/ps from 1,900 to 700 K, in a swollen box that it then released, which left it less dense, with wider voids. r²SCAN relaxed the cells to zero pressure, though a cube keeps a shear stress of about 1 GPa, and aged them: it put a vacancy (neutral, and +2) or a proton at each O, or a hydride beside each metal atom, relaxed, undid that and relaxed again, and kept any form that was over 0.04 eV lower with no O–O or metal–metal bond. A wider search can still find lower ones. A sputtered or ALD film isn't made so, and its structure may differ.", "known_errors": "An initial-state shift can have the wrong sign beside a defect: in our first 450 or so defects, r²SCAN's hole added 0.4 to 1.0 eV at a hydroxyl, and took 0.3 to 1.0 eV from a metal with trapped electrons, 0.2 ± 0.1 from a hydride's metal and 0.1 ± 0.2 from an O beside a vacancy. Beside a charged defect that was alone, with no free carriers, the shifts would be roughly 0.2 eV higher for each positive charge and lower for each negative one, which can be 100% of them, and that isn't added. The few drawn atoms leave the zero of the shifts with a hole unsure by about 0.04 eV, or 8% of a shift of 0.5 eV. In five defects' cells, a cutoff of 600 eV or four k-points moved r²SCAN's shifts by at most 0.01 eV, or 2% of their mean size. Between gases, such shifts were within about 5% of those of PySCF with all electrons, though each metal had only two or three gases. No larger cell was tried, and no second code has repeated a film.", "lab_check": "Against hydroxyls' measured O 1s shifts in eight crystalline hydroxides and oxyhydroxides, r²SCAN's were 14% (0.16 eV) off on average, mostly too small, which passes our bar of 25%. LAK's and HSE06's were 12% off. In amorphous InGaZnO₄, ZnGa₂O₄ and ZnAl₂O₄, seven separations of O 1s from a metal's line, less the same in that metal's own oxide, were 92% (0.23 eV) off in r²SCAN, which misses that bar, though the sources themselves scatter by 0.1 to 0.3 eV. The shifts of metal–metal bonds in GaSe and InSe had the right sign and were 33% too small, but are too few for a test. No shift at a vacancy or a hydride was checked.", "series": "XPS shifts: added H atoms in amorphous InGaZnO₄ of low density (5.53 g/cm³)", "cell": {"name": "cell 7, site 152", "atoms_with_no_defect": "In24 Ga24 Zn24 O96", "side_Å": 13.14, "film's_density_g/cm³": 5.53}, "charge": "−1", "hydrogen_is": "H on metal", "atoms_within_4_Å_of_the_defect_or_described_below,_by_their_numbers_in_this_cell,_xyz_in_Å": "H 168: 0.00 0.00 0.00; Zn 66: 0.54 0.08 1.53; Zn 55: -1.43 -0.88 -0.29; O 152: 0.14 -2.39 -0.63; O 158: 0.26 1.99 1.76; O 98: -2.42 0.38 -1.44; O 119: -2.37 1.32 1.38; O 104: 0.24 -1.74 2.51; In 12: 2.15 -1.98 -1.26; O 91: -2.81 -1.36 1.08; O 144: 2.21 -0.01 2.49; In 0: -2.49 2.21 -0.56; Zn 50: 0.71 -3.15 1.10; O 113: 0.21 1.61 -3.08; O 107: 2.06 -0.62 -2.80; O 86: -0.89 -1.24 -3.24; O 145: 3.54 -0.26 -0.48; Ga 41: -1.28 2.04 2.71; Ga 42: 0.51 -0.04 -3.63; O 80: -2.40 -2.51 -1.25; Ga 40: -0.64 -2.90 -2.31; O 142: 2.60 -2.77 0.73; Zn 56: 1.35 3.39 1.34", "about_this_form": ["This form came from a search for H on metal, which usually isn't the lowest at this charge: in r²SCAN a hydroxyl beside a metal–metal bond is often lower."], "atoms": [{"line": "O 1s of atom 91", "is": "the most changed O within 4 Å", "neighbours_(and_how_many_O_each_metal_has)": "Ga at 1.94 Å (5 O), Zn at 2.01 Å (4 O), In at 2.12 Å (5 O), In at 2.20 Å (5 O)", "from_the_defect_Å": 3.3, "in_the_perfect_film": "Ga at 1.90 Å (5 O), Zn at 2.07 Å (5 O), In at 2.07 Å (5 O), In at 2.25 Å (5 O)", "moved_from_there_Å": 0.47, "initial-state_shift_in_r²SCAN_eV": -0.05, "of_which_the_change_from_the_perfect_film_eV": 0.36, "shift_with_the_hole_eV": {"r²SCAN": -0.05, "LAK": -0.07, "HSE06": -0.06}}, {"line": "Zn 2p of atom 66", "is": "the nearest metal to an H on metal", "neighbours": "O at 1.94, 1.94 and 2.09 Å; H at 1.62 Å; nearest metal Zn at 2.85 Å", "from_the_defect_Å": 1.62, "in_the_perfect_film": "O at 1.91, 1.92, 1.96 and 2.05 Å; nearest metal Ga at 2.63 Å", "moved_from_there_Å": 0.88, "initial-state_shift_in_r²SCAN_eV": 0.61, "of_which_the_change_from_the_perfect_film_eV": 0.73, "shift_with_the_hole_eV": {"r²SCAN": 0.19, "LAK": 0.17, "HSE06": 0.16}}], "other_atoms_within_4_Å": {"columns": "the atom (and its neighbours), its distance from the defect in Å, its initial-state shift in r²SCAN, and the change in that from the perfect film, in eV", "rows": ["Zn 55 (4 O and 1 H, was 5 O) 1.70 0.26 0.49", "O 152 (InGaZn2) 2.47 0.04 0.13", "O 158 (GaZn2) 2.66 -0.59 -0.23", "O 98 (InGaZn) 2.84 -0.23 -0.02", "O 119 (In2Ga) 3.04 -0.36 -0.04", "O 104 (InGaZn2, was InZn3) 3.07 0.33 0.29", "In 12 (6 O) 3.18 0.20 0.29", "O 144 (InGaZn2) 3.33 0.17 -0.33", "In 0 (5 O) 3.38 0.10 0.09", "Zn 50 (4 O) 3.41 0.14 -0.04", "O 113 (Ga2) 3.48 -0.76 -0.02", "O 107 (In2GaZn) 3.53 0.16 -0.02", "O 86 (Ga3) 3.58 0.26 0.06", "O 145 (In3Ga, was In3) 3.59 0.15 0.26", "Ga 41 (4 O) 3.62 -0.49 -0.33", "Ga 42 (4 O) 3.67 -0.15 0.07", "O 80 (Ga3Zn) 3.69 -0.48 0.16", "Ga 40 (5 O) 3.76 0.17 0.09", "O 142 (In2Zn2) 3.87 0.20 -0.03", "Zn 56 (4 O) 3.89 0.11 0.04"]}, "initial-state_shifts_in_r²SCAN_of_the_cell's_96_O": {"mean_change_from_the_perfect_film_of_the_13_within_4_Å_eV": 0.04, "greatest_eV": {"here": 0.72, "at_the_same_sites_in_the_perfect_film": 0.65}, "number_over_+0.8_eV": {"here": 0, "at_the_same_sites_in_the_perfect_film": 0}}, "rough_addition_to_the_shifts_beside_the_defect_if_it_were_alone,_with_no_background_or_free_carriers,_as_a_point_charge_in_the_film's_calculated_static_permittivity_eV": -0.23, "mean_seconds_for_one_hole_on_16_vCPUs,_with_the_last_two_starting_from_r²SCAN's_orbitals": {"the start in PBEsol": 299, "r²SCAN": 524, "LAK": 601, "HSE06": 2968}, "run_times": ["r²SCAN ground state, with core levels and field gradients, in VASP, 2 runs (168 to 169 atoms): 605 to 681 s each on 16 vCPUs (Intel Xeon).", "single points with a core hole in r²SCAN, then LAK, then HSE06, in VASP, 2 runs (169 atoms): 3,974 to 4,814 s each on 16 vCPUs (AMD EPYC).", "LAK ground state, with core levels and field gradients, in VASP (169 atoms): 716 s on 16 vCPUs (Intel Xeon).", "HSE06 ground state, with core levels and field gradients, in VASP (169 atoms): 2,774 s on 16 vCPUs (Intel Xeon)."]}